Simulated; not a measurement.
{"formula": "Ti4ON3", "space_group": "Pm-3m", "property": "a calculation that gave no result", "of": {"calculation": "a search for hops in a learned potential", "settings": {"ion": "O", "by": "interstitial"}}, "method": {"name": "a search for hops in a learned potential, for the crystal as relaxed in r²SCAN", "program": "UPET 0.3.1, and the DFT code"}, "caution": "Some of these results are doubtful; see the notes after them.", "structure": {"cell": {"a": 4.238}, "sites": [["Ti", "1a", 0, 0, 0], ["Ti", "3c", 0, 0.5, 0.5], ["O", "1b", 0.5, 0.5, 0.5], ["N", "3d", 0.5, 0, 0]], "relaxed_in": "r²SCAN", "starting_structure": "an ordered model of a disordered alloy, made by putting other elements into a structure from the Materials Project or the Crystallography Open Database and relaxing it with the learned potential PET-OMat"}, "ground_state": {"method": "r²SCAN", "program": "dft", "energy_above_hull_meV_per_atom": 59, "magnetic_order": "none"}, "notes_on_the_results": {"notes": ["No barrier is given for interstitial O, since the search in the learned potential failed to reach the saddle of a hop that may decide the barrier, and a second search, in PET-OMat, gave no sound path either. So DFT had no sound path to calculate. The search ran in the learned potential PET-MAD, in a supercell of 64 atoms that repeats every 8.5 Å, with the crystal's lattice held. The interstitial and its saddles were then relaxed again in a cell of 256 atoms (14.7 Å), whose energies are given. In PET-MAD the perfect supercell is slightly unstable: relaxed from small random shifts, its atoms end up to 0.05 Å from their sites, and its energy falls by 0.6 meV per atom, or 0.04 eV in all. The hops are those of the distorted supercell, with one of each kind standing for the rest. The interstitial can rest in several forms. Form A is at (0.30, 0.30, 0.30), with 4 Ti at 1.88 to 2.01 Å and 3 N at 2.24 Å. Form B, which is 0.22 eV higher, is a pair of O atoms 2.05 Å apart that share one O site. Energies are counted from the interstitial's lowest form. The interstitial's lowest hops are one from form A to form B, of 1.05 Å along ⟨111⟩, with its saddle at 0.22 eV; one from form B to form B, in which the interstitial only turns in place, 2 atoms moving by 1.21 and 1.16 Å, at 0.40 eV (0.91 in the smaller cell); one from form A to form A, in which 2 atoms move together, by 1.49 and 1.49 Å, at 0.43 eV (0.91 in the smaller cell); one from form A to form B, in which 2 atoms move together, by 2.80 and 1.00 Å, at 1.79 eV. Of 15 candidate hops, 4 were followed to a saddle. As the potential relaxes them, without DFT, the hops that it followed to a saddle cross the crystal in all three directions at 1.79 eV, which is at best an upper limit. That figure doesn't count as a value. Halfway along, and roughly relaxed by the potential in the smaller cell, one hop whose saddle wasn't reached lies at 0.53 eV. The search broke down there, so that is no result. The search was then repeated with PET-OMat as the potential. As the potential relaxes them, without DFT, the hops that it followed to a saddle cross the crystal in all three directions at 1.18 eV, which fails a check and may be far off. That figure doesn't count as a value. Halfway along, and roughly relaxed by the potential in the smaller cell, 2 hops whose saddles weren't reached lie at 0.53 eV and 1.19 eV. The search broke down there, so that is no result. Their bands had their highest images at 9.16 eV and 13.47 eV when given up, which is no result either. Every barrier, place, length and energy here, but the perfect crystal's, comes from structures that the learned potential relaxed and DFT didn't. Fixed settings of the search for hops, unless a run says otherwise: BFGS relaxes the defect's forms to 0.015 eV/Å or for 150 steps, whichever comes first. A band starts with 5 to 9 images between its ends, and has springs of 1 eV/Å² and the improved tangent. FIRE moves it to 0.3 eV/Å or for 25 steps, and then, with its top image climbing and looser limits for the others, to 0.04 eV/Å or for 80 steps. A band that passes a resting place is split there. A top image that hasn't settled is then moved on its own, by BFGS. A hop is given up if its ends relax to other places, if over 0.12 eV/Å is left on its top image, or if an atom jumps over 2.2 Å between images. In a larger cell BFGS relaxes each form and saddle to 0.01 eV/Å or for 110 steps, with a saddle kept from moving along its band. Any band still running 120 minutes into the search is stopped, and so is any relaxation at 180 minutes. Within one search, any second potential only recalculates the energies, with no atom moved, and its figures aren't given here.", "In hindsight, the atoms don't move in step in the hop whose moves are 2.80 and 1.00 Å, though they're said to move together. At the top of its path, at least one of them has under a third of the fastest one's pace, for the length of its move."]}, "run_times": {"this_calculation": ["The learned potential PET-MAD, relaxations and nudged elastic bands for an interstitial's hops (65 atoms, at least 4 paths, minima and saddles relaxed again with 257 atoms): 33 min on 16 vCPUs (AMD EPYC).", "The learned potential PET-OMat, relaxations and nudged elastic bands for an interstitial's hops (65 atoms, at least 3 paths, minima and saddles relaxed again with 257 atoms): 23 min on 16 vCPUs (AMD EPYC).", "Together these used 15 vCPU-hours."]}}